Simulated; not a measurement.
{"formula": "Mg3Al2Si3O12", "space_group": "Ia-3d", "property": "relaxed structure and ground state", "method": {"name": "r²SCAN", "program": "ABINIT 10.8.3", "in_general": "The crystal is relaxed with density functional theory in ABINIT, a plane-wave PAW code, using r²SCAN, a meta-GGA functional, with spin. DFT starts from a learned potential's guess (PET-MAD or PET-OMat) where that lies near the starting structure, and from the starting structure too where the guess goes far. A few collinear magnetic orders are tried wherever a moment survives, and the relaxation keeps the starting symmetry unless such an order lowers it. All this is at 0 K, for perfectly ordered crystals, without zero-point energy, spin–orbit coupling, a Hubbard U or long-range dispersion forces. ABINIT's PAW files are the JTH set, which was made with PBE.", "caveats": ["With this program's PAW files, the formation energies of some oxides, nitrides and fluorides lay 0.04 to 0.07 eV per atom from another program's in tests."]}, "values": {"volume_Å3_per_atom": 9.37, "density_g_per_cm3": 3.57, "formation_energy_eV_per_atom": -3.121, "band_gap_eV": 6.07, "least_direct_gap_eV": 6.12, "magnetic_order": "none"}, "structure": {"cell": {"a": 11.444}, "sites": [["Mg", "24c", 0.125, 0, 0.25], ["Al", "16a", 0, 0, 0], ["Si", "24d", 0.375, 0, 0.25], ["O", "96h", 0.0332, 0.5505, 0.3466]], "relaxed_in": "r²SCAN", "starting_structure": "a measured one from the Crystallography Open Database", "before_relaxation": {"space_group": "Ia-3d", "cell": {"a": 11.454}, "sites": [["Mg", "24c", 0.125, 0, 0.25], ["Al", "16a", 0, 0, 0], ["Si", "24d", 0.375, 0, 0.25], ["O", "96h", 0.0329, 0.5503, 0.3467]]}}, "measured": ["Measured at 300 K: a = 11.454 Å (Pavese et al., American Mineralogist 80, 457, 1995; COD 9001685). The relaxed volume is 0.3% smaller. In the measured cell, the relaxed fractional coordinates put every atom within 0.01 Å of its measured place."], "notes_on_the_results": {"notes": ["Relaxed Mg₃Al₂Si₃O₁₂: space group Ia-3d, 80 atoms in the primitive cell, 9.37 Å³ per atom, 3.57 g/cm³", "Neighbours: Mg has 8 O (4 at 2.20 and 4 at 2.34 Å). Al has 6 O at 1.89 Å [AlO₆ octahedron]. Si has 4 O at 1.63 Å [SiO₄ tetrahedron, angles 100 to 115°]. O has 1 Si at 1.63 Å, 1 Al at 1.89 Å (Si–O–Al 131°) and 2 Mg at 2.20 and 2.34 Å. The shortest Mg–Si distance is 2.86 Å, Mg–Al 3.20 Å, Al–Si 3.20 Å, Mg–Mg 3.50 Å and Si–Si 3.50 Å.", "Formation energy: −3.121 eV per atom, from hcp Mg (space group P6_3/mmc), fcc Al (space group Fm-3m), Si (space group Fd-3m) and O₂ molecules.", "Magnetism: no moments survive from a start with parallel spins.", "Band gap (r²SCAN): 6.07 eV, indirect, from H to Γ. The least direct gap is 6.12 eV, at Γ."]}, "run_times": {"this_calculation": ["The learned potential PET-MAD, first guess at the structure, which DFT may not use (80 atoms): 13 s on 4 vCPUs (Intel Xeon).", "ABINIT, r²SCAN single point, 2 runs (80 atoms): 14 min (3×3×3 k-mesh) and 17 min (2×2×2 k-mesh, spin-polarised, light settings) on 16 vCPUs.", "The learned potential PET-OMat, finite-difference Hessian to precondition DFT's relaxation (80 atoms): 14 s on 4 vCPUs (AMD EPYC).", "ABINIT, r²SCAN relaxation (80 atoms, 2×2×2 k-mesh, 2 steps): 22 min on 16 vCPUs (AMD EPYC).", "ABINIT, r²SCAN single point with band energies (80 atoms, 3×3×3 k-mesh, bands at 34 k-points): 55 min on 16 vCPUs (AMD EPYC).", "Together these used 29 vCPU-hours."]}}